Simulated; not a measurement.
{"formula": "VO2", "space_group": "Pnma", "property": "Bader charges", "method": {"name": "r²SCAN+U (U = 1 eV on V), with Bader's analysis of the density", "program": "our DFT code", "known_error": "In our tests on over 100 crystals, our DFT code's and VASP's mean charges of an element differed by 0.01 e in the median, and by about 0.3 e at most, in perchlorates, where our DFT code's match a calculation with all the electrons."}, "notes": ["Sites are numbered by element in the order of the structure's list, and are given only where an element's atoms differ by 0.05 e or more.", "A Bader charge is not an oxidation state: in a salt it's usually smaller, and in an alloy it also counts how the atoms share the space.", "Our own script averages the atoms' charges, and gives any maximum of the density on a bond between two like atoms of a non-metal or metalloid to those atoms.", "The remaining notes are on the crystal's structure and ground state.", "A crystal with this formula and space group has been made, but this one began from another, predicted structure, and needn't have the same arrangement of atoms.", "r²SCAN+U can choose the wrong magnetic order, or give one to a crystal that really has none.", "A U can give moments to a compound with one d electron that really has none, as it does the metal SrVO₃, and VO₂, whose ions really pair."], "caution": "The crystal's structure or ground state is in some doubt; see the notes after the results.", "values": {"mean_charges_e": {"V": 2.21, "O": -1.1}, "charges_of_unlike_sites_e": {"O1": -1.05, "O2": -1.16, "O3": -1.06, "O4": -1.15}, "mean_basin_volumes_Å3": {"V": 7.0, "O": 12.9}}, "structure": {"cell": {"a": 8.593, "b": 3.021, "c": 10.179}, "sites": [["V", "4c", 0.0596, 0.25, 0.1133], ["V", "4c", 0.0811, 0.25, 0.6028], ["O", "4c", 0.0736, 0.25, 0.4289], ["O", "4c", 0.284, 0.25, 0.139], ["O", "4c", 0.3892, 0.25, 0.4849], ["O", "4c", 0.487, 0.25, 0.7234]], "relaxed_in": "r²SCAN+U (U = 1 eV on V)", "starting_structure": "a calculated one from the Alexandria database"}, "ground_state": {"method": "r²SCAN+U", "program": "our DFT code", "energy_above_hull_meV_per_atom": 75, "magnetic_order": "ferromagnetic"}, "notes_on_the_results": {"notes": ["The remaining notes are on the crystal's structure and ground state.", "The crystal lies 75 meV per atom above another structure of this formula, one from our own calculations in space group P2_1/c.", "Another structure of this formula, a measured one (COD 3000344) in space group P2_1/c, lies 66 meV per atom below the crystal."]}, "run_times": {"this_property": ["Our DFT code, r²SCAN+U single point with Bader charges (24 atoms, 168 k-points, spin-polarised): 44 s on 16 vCPUs (Intel Xeon)."]}}